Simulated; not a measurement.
{"formula": "NiZr6Cl15", "space_group": "Im-3m", "property": "electric field gradients and quadrupole couplings", "method": {"name": "r²SCAN", "program": "dft", "known_error": "In our tests on 74 crystals, none a known magnet or with a U, 83 quadrupole couplings lay typically 10% from the measured ones, but small ones can be far off, and in four salts with nearly degenerate d orbitals Fe's Mössbauer splittings were mostly 1.6 to 3 times too large."}, "notes": ["The gradients are for atoms at rest. Vzz is the tensor's principal value of largest size. A coupling is the size of eQVzz/h, for the isotope's tabulated quadrupole moment Q (Stone, IAEA, INDC(NDS)-0833, 2021). A site's number counts its element's sites in the structure's order.", "The gradients are those of the magnetic state, whose order, uneven filling of the orbitals or slight distortion can give a site a gradient or an asymmetry that the structure's symmetry forbids. Where it makes a site's atoms differ, the largest is given. An NQR line leaves out the hyperfine field of that order, which would split it.", "The remaining notes are on the crystal's structure and ground state.", "Without a U, r²SCAN can turn an insulating oxide or halide with moments into a metal.", "r²SCAN can give a metal moments that are too large, or that the real one lacks, and can choose the wrong order."], "caution": "Some of these results are doubtful; see the notes after them.", "values": {"sites": {"Ni": {"Vzz_1e21_V_per_m2": 0.0}, "Zr": {"Vzz_1e21_V_per_m2": -5.28, "asymmetry": 0.0, "isotope": "91Zr", "quadrupole_coupling_size_MHz": 22.5, "highest_NQR_line_MHz": 6.74}, "Cl1": {"Vzz_1e21_V_per_m2": 11.1, "asymmetry": 0.0, "Vzz_axis": "along ⟨100⟩ (towards a neighbouring Zr)", "isotope": "35Cl", "quadrupole_coupling_size_MHz": 22.0, "highest_NQR_line_MHz": 11.0}, "Cl2": {"Vzz_1e21_V_per_m2": -5.29, "asymmetry": 0.35, "Vzz_axis": "along ⟨100⟩", "isotope": "35Cl", "quadrupole_coupling_size_MHz": 10.5, "highest_NQR_line_MHz": 5.33}}}, "structure": {"cell": {"a": 10.272}, "sites": [["Ni", "2a", 0, 0, 0], ["Zr", "12e", 0.2416, 0, 0], ["Cl", "6b", 0, 0.5, 0.5], ["Cl", "24h", 0, 0.2476, 0.2476]], "relaxed_in": "r²SCAN", "starting_structure": "a calculated one from the Materials Project"}, "ground_state": {"method": "r²SCAN", "program": "dft", "energy_above_hull_meV_per_atom": 0, "magnetic_order": "ferromagnetic", "kind_of_order_is_decided_in_this_method": false}, "notes_on_the_results": {"notes": ["By Löwdin's projections, Cl1's p orbital along the axis of Vzz holds 1.73 electrons, and the two across it 1.90 each on average; Cl2's p orbital along the axis of Vzz holds 1.86 electrons, and the two across it 1.76 each on average. These counts move charge from anions to cations, so they compare only between sites with like neighbours, and to about 0.03 electron. In our tests an imbalance of under 0.2 electron followed the gradient poorly.", "At Zr, a coarser mesh of k-points may change the gradient by up to a quarter, or by 0.04 × 10²¹ V/m² where it is small.", "The remaining notes are on the crystal's structure and ground state.", "The magnetic order is undecided, since the lowest states are too close to rank with confidence.", "The ground state's Fermi level lies about 0.2 eV above a gap of about 0.9 eV, with 1 electron between them for every 22 atoms."]}, "run_times": {"this_property": ["r²SCAN single point with electric field gradients, 2 runs (22 atoms, spin-polarised): 35 s (7×7×7 k-mesh) and 38 s (6×6×6 k-mesh) on 16 vCPUs (AMD EPYC).", "r²SCAN single point (22 atoms, 6×6×6 k-mesh, spin-polarised): 36 s on 16 vCPUs (AMD EPYC).", "Together these used 29 vCPU-minutes."]}}